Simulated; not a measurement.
{"formula": "TiNb4Mn5", "space_group": "P4/mmm", "property": "relaxed structure and formation energy", "method": {"name": "r²SCAN", "program": "dft", "known_error": "On alloys and other crystals with few anions or none in our tests, it missed measured formation enthalpies by 0.05 eV per atom and volumes by 1.5% on average. Its competing phases and elements may have used any of our builds. Put on one zero, their energies agreed within 0.13 meV per atom in nine of ten, but about one magnetic run in fifty ended in another state."}, "notes": ["A learned potential took the relaxation's first steps, and DFT finished it. No distortion of lower symmetry was looked for, except any that an order of spins or orbitals brings, so the crystal may be unstable against one.", "In our tests the cohesive energies of 22 transition metals missed by 0.4 eV per atom on average, and a compound carries its elements' errors in proportion.", "The states at the Fermi level are averaged over about 0.1 eV.", "A label such as Nb1 counts that element's sites, in the structure's order.", "The formation energy is relative to ω-Ti (lower in r²SCAN than its usual form), bcc Nb and antiferromagnetic δ-Mn (lower in r²SCAN than its usual form).", "Our list of phases has no other structure of this formula, so none was compared."], "values": {"formation_energy_eV_per_atom": -0.009, "energy_above_hull_meV_per_atom": 56, "cohesive_energy_eV_per_atom": 4.66, "band_gap_eV": 0.0, "states_at_fermi_level_per_eV_per_atom": 0.35, "unenhanced_sommerfeld_coefficient_mJ_per_K2_per_mol_of_atoms": 0.83, "density_g_per_cm3": 8.25, "volume_Å3_per_atom": 13.97, "magnetic_order": "none", "dimensions_of_bonding": 3, "is_polar": false, "nearest_neighbours_Å": {"Nb–Mn": 2.6, "Ti–Mn": 2.62}, "neighbours": {"Ti": "8 Mn at 2.62 Å, 2 Nb at 2.97 Å and 4 Ti at 3.04 Å", "Nb1": "8 Mn (4 at 2.60 and 4 at 2.66 Å), 1 Ti at 2.97 Å and 5 Nb (4 at 3.04 and 1 at 3.07 Å)", "Nb2": "8 Mn (4 at 2.62 and 4 at 2.64 Å) and 6 Nb (4 at 3.04 and 2 at 3.07 Å)", "Mn1": "8 Nb at 2.64 Å and 6 Mn at 3.04 Å", "Mn2": "4 Nb at 2.60 Å, 4 Ti at 2.62 Å and 6 Mn (1 at 3.01, 1 at 3.03 and 4 at 3.04 Å)", "Mn3": "8 Nb (4 at 2.62 and 4 at 2.66 Å) and 6 Mn (1 at 3.03 and 5 at 3.04 Å)"}, "lowest_mixture_of_other_formulas": [{"formula": "NbMn2", "space_group": "P6_3/mmc", "share_of_atoms": 0.45, "formation_energy_eV_per_atom": -0.055, "structure_is_from": "the Materials Project"}, {"formula": "TiMn2", "space_group": "P6_3/mmc", "share_of_atoms": 0.3, "formation_energy_eV_per_atom": -0.134, "structure_is_from": "the Materials Project"}, {"formula": "Nb", "share_of_atoms": 0.25}], "energy_above_that_mixture_meV_per_atom": 56}, "structure": {"cell": {"a": 3.036, "c": 15.151}, "sites": [["Ti", "1a", 0, 0, 0], ["Nb", "2g", 0, 0, 0.1958], ["Nb", "2g", 0, 0, 0.3986], ["Mn", "1d", 0.5, 0.5, 0.5], ["Mn", "2h", 0.5, 0.5, 0.0993], ["Mn", "2h", 0.5, 0.5, 0.2994]], "relaxed_in": "r²SCAN", "before_relaxation": {"source": "a calculated one from the Alexandria database", "space_group": "P4/mmm", "cell": {"a": 3.055, "c": 15.237}, "sites": [["Ti", "1a", 0, 0, 0], ["Nb", "2g", 0, 0, 0.1958], ["Nb", "2g", 0, 0, 0.3986], ["Mn", "1d", 0.5, 0.5, 0.5], ["Mn", "2h", 0.5, 0.5, 0.0983], ["Mn", "2h", 0.5, 0.5, 0.2991]]}}, "notes_on_the_results": {"notes": ["The hull is built from a list of measured and predicted phases of these elements, in the same method. Most of those were relaxed by a learned potential and then loosely by DFT, which in a few left the potential's cell as it was. Where a further search of such a phase's structure and magnetic order ended lower and lowers the hull, that result counts.", "The relaxed crystal is itself among the listed phases, one from Alexandria.", "No lower state came from starting with parallel or opposed spins."]}, "run_times": {"relaxation_and_ground_state": ["The learned potential PET-OMat, first guess at the structure, which DFT may not use (10 atoms): 11 s on 4 vCPUs (AMD EPYC).", "r²SCAN single point, 22 runs: from 9 s (10 atoms, 256 k-points, light settings) to 50 s (20 atoms, 128 k-points, spin-polarised, light settings) on 4 vCPUs (AMD EPYC), summing to 10 min.", "r²SCAN single point, 2 runs (20 atoms, 128 k-points, spin-polarised, light settings): 18 to 23 s each on 16 vCPUs (AMD EPYC).", "r²SCAN relaxation (10 atoms, 288 k-points, 5 steps): 20 s on 4 vCPUs (AMD EPYC).", "r²SCAN relaxation (10 atoms, 676 k-points, 4 steps): 13 s on 16 vCPUs (AMD EPYC).", "r²SCAN single point (10 atoms, 256 k-points, spin-polarised, light settings): 48 s on 4 vCPUs (AMD EPYC).", "r²SCAN single point, 2 runs (20 atoms, 128 k-points, spin-polarised, light settings): 2.6 to 3.5 min each on 16 vCPUs (AMD EPYC).", "r²SCAN single point with band energies (10 atoms, 324 k-points, bands at 162 k-points): 9 s on 16 vCPUs (AMD EPYC).", "Together these used 2.7 vCPU-hours."]}}